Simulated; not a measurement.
{"subject": "Segregation of Ta in place of Ru to the Σ5 (310)[001] symmetric tilt boundary of RuAl (CsCl type)", "series": ["Guests in place of Ru at the Σ5 (310)[001] symmetric tilt boundary of RuAl (CsCl type), in which the guest changes", "Ta in place of Ru at the grain boundaries of RuAl (CsCl type), in which the boundary changes"], "method": "Plane-wave PAW r²SCAN, at a cutoff of 450 eV, with no spin–orbit coupling, zero-point energy or entropy. The periodic cell has 156 sites and one guest for every 0.84 nm² of the boundary, 8.9 Å from its images. Its size is fixed, and its second boundary, whose atoms are held, is 12.5 Å away. The learned potential PET-MAD proposed forms at the boundary from 50 starts. r²SCAN relaxed 4 of those forms, mostly the likeliest to be lowest. The perfect crystal, in a cell of 128 sites, was searched likewise. Throughout, the perfect crystal included, the guest replaces one Ru atom. It may prefer another sort of site, which isn't compared here. A guest beside a vacancy wasn't tried, and a large one may lie lower there. Relaxations ran to 0.015 eV/Å, looser than the program's default, on 4 k-points with a Gaussian smearing of 0.25 eV. Each energy is a single point on 26 k-points, at a smearing of 0.15 eV, with a search for lower electronic states, extrapolated to no smearing. In those the program solves a few k-points and interpolates to the rest, which isn't its default, and the search's trials take a coarser mesh. The other cells' meshes are about as dense. The other methods are such single points on r²SCAN's lowest structures, scaled to their own volume of RuAl: PBEsol (360 eV, lengths × 0.9975) and RPBE (360 eV, lengths × 1.0131). Neighbours are an element's atoms up to 1.25 times as far as its nearest. A Bader charge is left out where the program warned that the basins are ill-defined. A segregation energy is a form's energy less that of the guest's lowest form in the perfect crystal, so a negative one means that the boundary binds it. Whether the guest would dissolve or precipitate isn't tested.", "known_errors": "In our tests on 6 cases in conducting compounds, twice the area moved the lowest segregation energy by 0.03 eV on average (3% of the mean size, and at most 0.05 eV), and the change in the work of separation by 0.02 eV on average (2% of the mean size, and at most 0.03 eV). Harder searches on other potentials found a form over 0.05 eV lower, in the bulk or at the boundary, in 1 of 20 random cases, and on the faces in 1 of 20. The wider cells were of NiAl, RuAl and TiN, the searches were in those, ZrN and TaN, and neither had a silicide or an antisite.", "lab_check": "Too few measurements could be compared to pass or fail our segregation energies in conducting compounds. Against the only one, a loosely measured free energy in NiAl, r²SCAN bound the guest too strongly, by 438% of the measured size.", "clean_boundary": {"method": "r²SCAN", "crystal": "CsCl type", "sigma": 5, "disorientation_deg": 36.87, "energy_J_m2": 1.424, "excess_volume_A": 0.25, "work_of_separation_J_m2": 3.66, "roomiest_hole_radius_A": 2.05, "roomiest_hole_radius_in_the_bulk_A": 1.67, "repeat_in_coincidence_cells": 1, "found_by": "A search of 759 trials on interatomic potentials, ranked by the learned PET-MAD, varied the grains' slide, the boundary's number of atoms and its repeat, at the crystal's composition. r²SCAN relaxed the lowest candidates, and this is the lowest of those that ended soundly, or the simplest that ties with it."}, "in_the_perfect_crystal": [{"form": "in place of Ru", "r²SCAN": {"site_without_the_guest": {"neighbours": "8 Al at a mean 2.58 Å and 6 Ru at a mean 2.98 Å", "Voronoi_volume_A3": 13.3}, "guest_to_neighbours_A": {"Al": [2.77, 2.77, 2.77, 2.77, 2.77, 2.77, 2.77, 2.77], "Ru": [2.81, 2.82, 2.83, 2.83, 2.83, 2.83]}, "guest_Voronoi_volume_A3": 14.6, "largest_move_of_the_host_A": 0.19, "guest_Bader_charge_e": 0.81}}], "at_the_boundary": [{"form": "in place of Ru, 0.3 Å from the plane (the roomiest site)", "such_places_per_nm2": 3.55, "r²SCAN": {"site_without_the_guest": {"neighbours": "3 Al at a mean 2.52 Å and 6 Ru at a mean 2.77 Å", "Voronoi_volume_A3": 15.1}, "guest_to_neighbours_A": {"Ru": [2.49, 2.49, 2.73, 2.73, 3.09, 3.09], "Al": [2.62, 2.7, 2.8, 3.0]}, "guest_Voronoi_volume_A3": 15.9, "largest_move_of_the_host_A": 0.16, "segregation_energy_eV": -1.32}}, {"form": "in place of Ru, 0.6 Å from the plane", "such_places_per_nm2": 3.55, "r²SCAN": {"site_without_the_guest": {"neighbours": "8 Al at a mean 2.77 Å and 7 Ru at a mean 3.01 Å", "Voronoi_volume_A3": 14.9}, "guest_to_neighbours_A": {"Ru": [2.65, 2.65, 2.94, 2.94, 2.97, 3.25, 3.27], "Al": [2.7, 2.7, 2.82, 2.82, 2.84, 2.84, 3.13, 3.13]}, "guest_Voronoi_volume_A3": 15.7, "largest_move_of_the_host_A": 0.19, "guest_Bader_charge_e": 0.83, "segregation_energy_eV": -0.41}}, {"form": "in place of Ru, 1.7 Å from the plane", "such_places_per_nm2": 3.55, "r²SCAN": {"site_without_the_guest": {"neighbours": "6 Al at a mean 2.57 Å and 7 Ru at a mean 2.86 Å", "Voronoi_volume_A3": 13.3}, "guest_to_neighbours_A": {"Ru": [2.52, 2.52, 2.61, 3.02, 3.03, 3.03], "Al": [2.71, 2.71, 2.72, 2.72, 2.93, 2.93]}, "guest_Voronoi_volume_A3": 14.8, "largest_move_of_the_host_A": 0.25, "guest_Bader_charge_e": 0.9, "segregation_energy_eV": -0.12}}, {"form": "in place of Ru, 2.3 Å from the plane (the tightest site)", "such_places_per_nm2": 3.55, "r²SCAN": {"site_without_the_guest": {"neighbours": "8 Al at a mean 2.52 Å and 6 Ru at a mean 3.07 Å", "Voronoi_volume_A3": 12.7}, "guest_to_neighbours_A": {"Ru": [2.49, 2.61, 2.94, 2.94], "Al": [2.63, 2.63, 2.7, 2.7, 2.74, 2.74, 2.79, 2.79]}, "guest_Voronoi_volume_A3": 14.1, "largest_move_of_the_host_A": 0.33, "guest_Bader_charge_e": 0.49, "segregation_energy_eV": 1.09}}], "lowest_form": {"segregation_energy_eV": {"r²SCAN": -1.32, "PBEsol": -1.44, "RPBE": -1.31}, "agreement": "The methods agree on the sign. In r²SCAN, PBEsol and RPBE the boundary binds the guest. They span 0.13 eV, or 9% of the largest."}, "cohesion": {"method": "The cell is parted at the weakest cut that was found for the clean boundary (others may be as weak) by 13 Å of vacuum, with a dipole correction, and relaxed. The change in the work of separation is the guest's energy on the faces less that in its lowest form at the boundary (Rice and Wang's measure), so a positive one strengthens it and a negative one embrittles it. This is ideal brittle parting, with no plasticity, and it matters only as far as the guest gathers there. r²SCAN relaxed 1 of the potential's forms on the faces.", "lab_check": "Too few measurements could be compared to pass or fail our changes to cohesion in conducting compounds. r²SCAN had the right sign for 0 of 2 guests that mechanical tests find to strengthen NiAl's boundaries, or for 2 of 2 with the guest left where the cut finds it. No other compound was checked.", "doubts": ["Some of these results are doubtful; see the notes after them."], "with_the_guest_in_its_lowest_form_on_or_just_under_either_face": {"form": "in place of Ru, in the outermost plane of a face that ends in Ru", "r²SCAN": {"site_without_the_guest": {"neighbours": "6 Ru at a mean 2.68 Å and 2 Al at a mean 2.99 Å"}, "guest_to_neighbours_A": {"Ru": [2.44, 2.44, 2.55, 2.55], "Al": [2.98, 3.11]}, "largest_move_of_the_host_A": 0.11, "guest_Bader_charge_e": 1.01, "change_in_work_function_eV": -0.14, "segregation_energy_eV": -1.72}, "change_in_work_of_separation_eV_per_guest": {"r²SCAN": -0.39, "PBEsol": -0.45, "RPBE": -0.33}, "at_this_coverage": {"r²SCAN": {"J_m2": -0.07, "percent_of_the_clean_work": -2.0}}, "agreement": "The methods agree on the sign. In r²SCAN, PBEsol and RPBE it lowers the work of separation of the boundary. They span 0.12 eV, or 27% of the largest."}, "with_the_guest_left_where_that_cut_finds_it": "the same form", "notes_on_the_results": {"doubts": ["In r²SCAN, PBEsol and RPBE, on the faces, the cell without the guest is magnetic, and the guest can change its moments."]}}, "structure": {"about": "The lowest form at the boundary, relaxed in r²SCAN, in Å, from the guest outwards. The boundary is normal to z.", "cell": [[8.949, 0.0, 0.0], [0.0, 9.433, 0.0], [0.0, 0.0, 25.033]], "atoms": "Ta 0.00 0.00 0.00; Ru -1.51 0.71 1.85; Ru 1.51 0.71 1.85; Al 0.00 -2.19 -1.43; Al 0.00 1.05 -2.48; Ru -1.48 -2.18 0.71; Ru 1.49 -2.18 0.71; Al 0.00 2.58 1.07; Al 0.00 -1.19 2.76; Ru 3.08 0.04 -0.20; Ru -3.09 0.04 -0.20; Ru -1.49 2.61 -1.03; Ru 1.49 2.61 -1.03; Ru 1.49 -0.93 -3.03; Ru -1.49 -0.93 -3.03; Al -2.99 -2.10 -1.35; Al 2.99 -2.10 -1.35; Al 2.99 1.03 -2.41; Al -2.99 1.03 -2.41; Al 3.02 2.49 1.02; Al -3.02 2.49 1.02; Al 0.00 1.75 3.78; Al -2.97 -1.21 2.75; Al 2.98 -1.21 2.75; Al 0.00 -3.88 2.07; Ru 1.51 -3.89 -2.21; Ru -1.51 -3.89 -2.21; Al 0.00 4.71 -0.46; Ru -1.51 3.61 2.74; Ru 1.51 3.61 2.74; Al 0.00 3.69 -3.10; Ru -1.50 1.92 -4.18; Ru 1.50 1.92 -4.18; Ru -1.49 -0.17 4.62; Ru 1.49 -0.17 4.62; Ru 4.47 0.63 1.86; Al 0.00 -2.81 -4.10; Al 0.00 -0.03 -5.01; Ru -4.47 -2.14 0.77; Ru 1.49 -2.98 3.81; Ru -1.49 -2.98 3.81; Al -2.99 1.75 3.80; Al 3.00 1.75 3.80; Ru 4.47 2.67 -1.06; Al -2.99 -3.87 2.09; Al 3.00 -3.87 2.09; Ru -4.47 -0.93 -3.02; Al 2.99 -4.71 -0.44; Al -2.99 -4.71 -0.44; Al 3.00 3.69 -3.10; Al -3.00 3.69 -3.10; Al 2.99 -2.80 -4.09; Al -2.99 -2.80 -4.09; Al 2.99 -0.03 -5.01; Al -2.99 -0.03 -5.01; Al 0.00 -2.01 5.68; Ru -4.47 -3.87 -2.20; Ru -4.47 3.60 2.75; Ru 4.47 1.91 -4.18; Ru 1.49 -1.87 -5.96; Ru -1.49 -1.87 -5.96; Ru -1.49 2.67 5.65; Ru 1.49 2.68 5.65; Ru -4.47 -0.17 4.62; Al 0.00 4.53 4.69; Al 0.00 0.75 6.51; Ru -4.47 -2.98 3.83; Al 0.00 2.89 -6.04; Al 2.98 -2.01 5.68; Al -2.98 -2.01 5.68; Ru 1.49 4.71 -4.98; Ru -1.50 4.71 -4.98; Ru 1.49 0.97 -6.91; Ru -1.49 0.97 -6.91; Al 2.98 4.54 4.71; Al -2.98 4.54 4.71; Al 2.98 0.75 6.51; Al -2.98 0.75 6.51; Al 2.99 2.90 -6.04; Al -2.99 2.90 -6.04; Ru 4.47 -1.87 -5.96; Ru 4.47 2.68 5.66; Ru 1.49 -1.08 7.55; Ru -1.49 -1.08 7.55; Ru 1.49 -3.92 6.58; Ru -1.49 -3.92 6.58; Al 0.00 -3.79 -6.84; Al 0.00 -0.87 -7.85; Ru 4.47 4.71 -4.99; Ru 4.47 0.97 -6.91; Al 2.98 -3.79 -6.84; Al -2.98 -3.79 -6.84; Al 0.00 3.66 7.54; Al 2.98 -0.87 -7.85; Al -2.99 -0.87 -7.85; Ru 1.49 1.72 8.38; Ru -1.49 1.72 8.38; Ru 4.47 -1.08 7.55; Ru 4.47 -3.92 6.58; Al 2.98 3.66 7.54; Al -2.98 3.66 7.54; Ru 1.49 3.82 -7.91; Ru -1.49 3.82 -7.91; Al 0.00 -3.00 8.44; Al 0.00 1.91 -8.77; Ru 1.49 -2.80 -8.70; Ru -1.49 -2.80 -8.70; Al 0.00 -0.06 9.44; Al 2.98 -3.00 8.44; Al -2.98 -3.00 8.44; Al 2.98 1.91 -8.77; Al -2.98 1.91 -8.77; Ru 4.47 1.72 8.38; Ru 4.47 3.82 -7.91; Al 2.98 -0.07 9.44; Al -2.98 -0.07 9.44; Ru 1.49 0.06 -9.85; Ru -1.49 0.06 -9.85; Ru 4.47 -2.80 -8.70; Al 0.00 2.59 10.15; Al 0.00 -1.91 -10.42; Ru 1.49 -1.94 10.32; Ru -1.49 -1.94 10.32; Ru 1.49 4.56 9.49; Ru -1.49 4.56 9.49; Al 0.00 -4.58 -9.76; Ru 4.47 0.06 -9.85; Al 2.98 2.59 10.15; Al -2.99 2.59 10.15; Al 2.98 -1.91 -10.42; Al -2.98 -1.91 -10.42; Al 2.98 -4.58 -9.76; Al -2.98 -4.58 -9.76; Ru 1.49 3.03 -10.69; Ru -1.49 3.03 -10.69; Ru 4.47 -1.94 10.32; Ru 4.47 4.56 9.49; Al 0.00 1.21 -11.52; Ru 1.49 0.93 11.49; Ru -1.49 0.93 11.49; Al 0.00 -3.70 11.14; Al 2.98 1.21 -11.52; Al -2.98 1.21 -11.52; Ru 4.47 3.03 -10.69; Al 2.98 -3.70 11.14; Al -2.98 -3.70 11.14; Al 0.00 -1.11 12.09; Ru 4.47 0.93 11.49; Ru 1.49 -3.64 -11.77; Ru -1.49 -3.64 -11.77; Al 2.98 -1.11 12.09; Al -2.98 -1.11 12.09; Ru 0.00 3.65 12.35; Ru 4.47 -3.64 -11.77; Ru 2.98 3.65 12.35; Ru -2.98 3.65 12.35"}, "run_times": ["relaxations with the learned potential PET-MAD, which propose the guest's sites, 3 runs (128 to 156 atoms): 61 to 298 s each on 16 vCPUs (AMD EPYC).", "r²SCAN relaxation, 8 runs (128 to 156 atoms): 93 to 319 s each on 8 vCPUs (AMD EPYC).", "r²SCAN single point, with a search for lower electronic states, in the DFT code (128 atoms): 162 s on 16 vCPUs (AMD EPYC).", "r²SCAN single point, with a search for lower electronic states, in the DFT code, 8 runs (128 to 156 atoms): 36 to 248 s each on one H200.", "PBEsol stresses of the perfect crystal, for its lattice, in the DFT code (2 atoms): 5 s on 16 vCPUs (AMD EPYC).", "PBEsol single point, with a search for lower electronic states, in the DFT code, 6 runs (128 to 156 atoms): 17 to 104 s each on one H200.", "RPBE stresses of the perfect crystal, for its lattice, in the DFT code (2 atoms): 5 s on 16 vCPUs (AMD EPYC).", "RPBE single point, with a search for lower electronic states, in the DFT code, 2 runs (128 to 156 atoms): 21 to 67 s each on one H200.", "RPBE single point, with a search for lower electronic states, in the DFT code, 4 runs (128 to 156 atoms): 20 to 55 s each on one H100.", "r²SCAN single point, with a search for lower electronic states, in the DFT code (156 atoms): 50 s on one H100.", "r²SCAN relaxation, in which at least one calculation stopped for want of memory: 240 s on 8 vCPUs (AMD EPYC).", "r²SCAN relaxation, 2 runs (156 atoms): 448 to 701 s each on 16 vCPUs (AMD EPYC).", "r²SCAN relaxation, 3 runs (156 atoms): 20 to 32 s each on one H200.", "r²SCAN single point, with a search for lower electronic states, in the DFT code (156 atoms): 3,758 s on 32 vCPUs (AMD EPYC)."]}